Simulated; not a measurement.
{"formula": "Ag3(CO3)2", "space_group": "P-1", "property": "band gap", "method": {"name": "HSE06, without phonons or spin–orbit coupling", "program": "dft", "known_error": "We have no test on such magnets, and in our tests on 44 magnetic insulators of 3d metals HSE06 missed the measured gap by 0.7 eV on average."}, "notes": ["Whether the gap is direct is judged in the zone of the magnetic cell, which is twice as large as the crystal's primitive cell and folds its bands.", "The remaining notes are on the crystal's structure and ground state.", "A non-collinear magnetic order, of which none was calculated, may be lower.", "r²SCAN+rVV10 can choose the wrong magnetic order, or give one to a crystal that really has none."], "values": {"band_gap_eV": 1.03, "gap_type": "indirect", "least_direct_gap_eV": 1.12, "sizes_of_the_largest_moments_within_atomic_spheres_μB": {"Ag": 0.36}}, "structure": {"cell": {"a": 3.222, "b": 4.6, "c": 9.381, "alpha": 92.88, "beta": 92.86, "gamma": 91.67}, "sites": [["Ag", "1a", 0, 0, 0], ["Ag", "2i", 0.2352, 0.2026, 0.5803], ["C", "2i", 0.2054, 0.2626, 0.2467], ["O", "2i", 0.0089, 0.0098, 0.2387], ["O", "2i", 0.2937, 0.3707, 0.1301], ["O", "2i", 0.3047, 0.3916, 0.3686]], "relaxed_in": "r²SCAN+rVV10", "starting_structure": "a calculated one from the Alexandria database"}, "ground_state": {"method": "r²SCAN+rVV10", "program": "dft", "energy_above_hull_meV_per_atom": 24, "band_gap_eV": 0.28, "magnetic_order": "antiferromagnetic"}, "notes_on_the_results": {"notes": ["The remaining notes are on the crystal's structure and ground state.", "The crystal's relaxation began in space group C2/m with 11 atoms in the primitive cell, and didn't keep that symmetry."]}, "run_times": {"this_property": ["HSE06 single point with band energies, 2 runs (22 atoms, 30 k-points, spin-polarised): 78 s (bands at 7 k-points) and 2.2 min (bands at 11 k-points) on 16 vCPUs (Intel Xeon).", "PBEsol+U single point (22 atoms, 18 k-points, spin-polarised): 16 s on 4 vCPUs (Intel Xeon).", "PBEsol+U single point (22 atoms, 18 k-points, spin-polarised): 4 s on 16 vCPUs (Intel Xeon).", "PBEsol+U search for the lowest filling of the orbitals (22 atoms, 18 k-points, spin-polarised, light settings): 17 s on 4 vCPUs (Intel Xeon).", "HSE06 single point with band energies (22 atoms, 30 k-points, bands at 11 k-points, spin-polarised): 15 min on 16 vCPUs (Intel Xeon).", "Together these used 5.0 vCPU-hours."]}}